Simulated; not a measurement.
{"formula": "Ge3N4", "space_group": "P6_3/m", "property": "point defect", "of": {"defect": "interstitial Ge"}, "method": {"name": "r²SCAN supercell at one k-point, searched from several starting structures in PBEsol, relaxed in VASP, given its energies by single points in our DFT code, corrected for its size, and set against HSE06's band edges", "program": "VASP 6.6.1 for the supercells' structures, with our DFT code for their energies, our DFT code for the band edges and the permittivity, and pydefect 0.10.1 for the correction", "known_error": "This sort of defect wasn't checked systematically, but donors' levels deeper than 0.1 eV were 0.4 eV from measured ones on average, and anion vacancies' 0.6 eV; formation energies were 0.5 eV off for Schottky and Frenkel pairs, nearly all in halides, and a like calculation of neutral oxygen vacancies was 0.8 eV off. All those tests but the oxygen vacancies' had VASP's energies for the supercells, and not our DFT code's. The cells weren't relaxed again in our DFT code, which would usually change the energies only slightly. A capture's relaxation and emission peak are more sensitive to that."}, "notes": ["Charges from +4 to 0 were calculated, in a supercell of 84 atoms whose images lie 10.1 Å apart. There, at one mean-value k-point, away from Γ, VASP relaxed 16 defect structures with PBEsol, and then, with r²SCAN, the best at each charge that the defect held. A relaxation stops, often at its first step in the second functional, once it is predicted to gain under 4 meV more in the first or 8 meV in the second, and that gain is counted. One that runs out of steps may have up to 50 meV left. The size correction (after Kumagai and Oba) uses a static permittivity of 9.2 to 9.4 by axis.", "The remaining notes are on the crystal's structure and ground state.", "The gap in r²SCAN is typically 20 to 30% too narrow, by our tests."], "caution": "Some of these results are doubtful; see the notes after them.", "structure": {"cell": {"a": 8.044, "c": 3.08}, "sites": [["Ge", "6h", 0.1714, 0.4063, 0.25], ["N", "2c", "1/3", "2/3", 0.25], ["N", "6h", 0.3306, 0.3028, 0.25]], "relaxed_in": "r²SCAN", "starting_structure": "a calculated one from the Materials Project"}, "values": {"host_band_gap_eV": 3.7, "stable_charges": [2, 1, 0], "further_charges_may_be_stable": true, "transition_levels": [{"charges": "+2/+1", "above_valence_band_eV": 2.24, "below_conduction_band_eV": 1.46}, {"charges": "+1/0", "above_valence_band_eV": 3.64, "below_conduction_band_eV": 0.06}], "formation_energy_with_fermi_level_at_valence_band_top_eV": {"+4": 0.13, "+3": -0.4, "+2": -0.65, "+1": 1.59, "0": 5.23}, "formation_energy_with_fermi_level_in_mid_gap_eV": 3.05, "growth_for_these_energies": {"chemical_potentials_from_elements_at_0_K_eV": {"Ge": 0.0}, "in_equilibrium_with": ["elemental Ge"]}, "unpaired_electrons": {"+2": 0, "+1": 1, "0": 0}, "capture_of_a_carrier": {"charge_before": 1, "captures": "hole", "zero_phonon_line_eV": 2.24, "relaxation_energy_eV": 0.65, "mean_phonon_energy_meV": 55, "huang_rhys_factor": null, "classical_barrier_to_nonradiative_capture_eV": null, "emission_peak_if_radiative_eV": 1.59, "emission_width_at_300_K_eV": 0.5}}, "ground_state": {"method": "r²SCAN", "program": "our DFT code", "energy_above_hull_meV_per_atom": 0, "magnetic_order": "none"}, "notes_on_the_results": {"notes": ["Aligned by the mean electrostatic potential, HSE06's valence-band top lies 0.63 eV below r²SCAN's, and its conduction-band bottom 0.33 eV above r²SCAN's, whose gap is 2.74 eV with the supercell's settings. Unless it is said below, a deep level stays put while those edges move, so its depth changes by that edge's shift.", "The formation energies and levels are from single points in our DFT code with r²SCAN, at the same k-point, on the structures that VASP relaxed: the perfect cell's and the defect's at charges of +4, +3, +2, +1 and 0. The elements' energies are our DFT code's too, as the chemical potentials are. The structures, the spins, the orbitals that decide which states count and the relaxation that follows a capture are VASP's. So are r²SCAN's own gap and band edges above, and the energy by which the perfect crystal traps a carrier, which therefore compares only roughly with the energies here.", "At a charge of +2, it has 6 N at 2.50 to 2.56 Å and 6 Ge at 3.01 to 3.05 Å. At a charge of +1, with one unpaired electron and 73% of the atoms' spin on one Ge, it has 6 N at 2.63 to 2.66 Å and 6 Ge at 3.02 Å. At a charge of 0, it has 6 N at 2.64 to 2.80 Å and 6 Ge at 2.95 to 3.02 Å.", "At a charge of +4 it or the atoms near it can rearrange, but the best such structure that was found misses being stable by 0.79 eV where it comes nearest: it has 4 N at 1.85 to 2.06 Å, and one Ge atom has moved 1.1 Å away from it.", "By these energies the crystal can't form from N₂ at 1000 K and 1 bar (−1.03 eV for N), so the growth that needs the least of that gas is taken, whether or not it is the best.", "At a charge of +1 the defect can capture a hole from the valence-band top, which frees 2.24 eV. The atoms then move, by 1.4 amu^½ Å in mass-weighted distance, and give 0.65 eV to phonons, so the emission peaks at 1.59 eV. Of that relaxation, 0.24 eV is the correction for the cell's size, mostly for the ions' polarisation beyond it. The motion and its forces are only those within the cell. By the forces that set off that motion, the phonons' mean energy is 55 meV. That makes the band 0.45 eV wide at half its height in the cold, and 0.50 eV at 300 K. The classical barrier to capture and the Huang–Rhys factor are too sensitive to the small forces that were left on the initial structure to be given. Any error in HSE06's gap passes into these energies. Stiff modes rule the phonons' mean energy, so a Huang–Rhys factor made from it would be a lower bound. The hole is taken from its band's edge, though by this method it first traps itself in this crystal, by 0.29 eV, which would lower the zero-phonon line by as much. In our tests in GaN, this method's emission peaks were 0.15 to 0.9 eV too low.", "No run was made at a negative charge, since the search stops where PBEsol shows no level of the defect's own for more electrons, so such a state isn't ruled out.", "With the Fermi level less than 0.33 eV above the valence-band top its energy is below zero, so it would form until it had pushed the Fermi level back.", "The size correction reaches 3.3 eV, so the energy at a charge of +4 and +3 is less sure. The level (+1/0) lies inside r²SCAN's own conduction band, and would leave the gap if it moved with that edge to HSE06's. Each charge's spin was chosen in PBEsol, at a k-point that splits degenerate levels, so a higher one may be the true one. Only its likeliest places were calculated, so a lower one may have been missed. Only the nearest neighbours are listed, so longer bonds may be left out. HSE06 often makes so wide a gap too narrow, by a few tenths of an eV or, in the widest, by over 2 eV, so levels may lie further from one edge or both than is given, and one just inside the true gap may be missed. The edges' error also passes into the formation energies of charged states, and of those with a shallow or localised carrier."]}, "run_times": {"this_property": ["Our DFT code, r²SCAN single point, 7 runs: from 7 s (14 atoms, 72 k-points) to 71 s (84 atoms, 1 k-point) on 4 vCPUs, summing to 3.6 min.", "Our DFT code, HSE06 single point (14 atoms, 72 k-points): 19 s on 16 vCPUs (AMD EPYC).", "Our DFT code, r²SCAN single point with band energies (14 atoms, 160 k-points, bands at 4 k-points): 11 s on 4 vCPUs (AMD EPYC).", "Our DFT code, r²SCAN DFPT Γ-point phonons, permittivity and Born charges with their ground state (14 atoms, 144 k-points, further k-points of its own for the field's response): 40 s on 16 vCPUs (AMD EPYC).", "pydefect, finite-size charge corrections, 18 runs: 2 to 3 s each on 4 vCPUs (AMD EPYC), summing to 43 s.", "Its runs, timed or not, include those on the perfect crystal, and any on an element, but not those behind its hull of competing phases."]}}